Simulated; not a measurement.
{"formula": "CaAgF6", "space_group": "P-1", "property": "dielectric response", "method": {"name": "r²SCAN finite displacements for the vibrations and the Born charges, by forces and Berry phases, and HSE06 perturbation theory for the electronic permittivity, at 0 K, in its magnetic order", "program": "dft", "known_error": "In our tests of this method on magnetic insulators in which HSE06 gave a value, most of them with a U, the electronic permittivity was typically 5% from the measured one (12 crystals, whose mean errors reached 10%), and the static one typically 7% (15, many measured at room temperature, whose mean errors reached 21%), but no tested crystal had a moment on a 4d or 5d metal."}, "notes": ["Perturbation theory here doesn't take r²SCAN with spin, so the electronic permittivity is HSE06's, on the same structure.", "The indices and the reflectance, at normal incidence, hold well below the gap and above the vibrations, and the polarisability is by Clausius and Mossotti's relation. A single permittivity is a mean over directions, and the single index and the reflectance follow from the mean electronic permittivity. The principal indices are listed lowest first, and the birefringence is their spread.", "Tensors have x along a and y in the plane of a and b, and a Born tensor is that of the atom at its site's listed position, with a row for each direction of the field. An element's sites are numbered in the structure's order.", "The listed frequencies are harmonic, at Γ and transverse, with each degenerate set given once. Stability away from Γ wasn't calculated.", "The remaining notes are on the crystal's structure and ground state.", "r²SCAN can choose the wrong magnetic order, or give one to a crystal that really has none."], "caution": "Some of these results are doubtful; see the notes after them.", "structure": {"cell": {"a": 4.275, "b": 5.559, "c": 5.258, "alpha": 97.32, "beta": 101.73, "gamma": 111.82}, "sites": [["Ag", "1a", 0, 0, 0], ["Ca", "1g", 0, 0.5, 0.5], ["F", "2i", 0.2595, 0.9462, 0.7589], ["F", "2i", 0.0771, 0.7378, 0.1805], ["F", "2i", 0.38, 0.3412, 0.2926]], "relaxed_in": "r²SCAN", "starting_structure": "a calculated one from the Alexandria database"}, "values": {"static_permittivity": 9.16, "electronic_permittivity": 3.99, "ionic_permittivity": 5.16, "refractive_index": 2.0, "principal_refractive_indices": [1.659, 1.671, 2.537], "birefringence": 0.878, "reflectance_below_the_gap": 0.111, "electronic_polarisability_Å3_per_formula_unit": 13.2, "static_permittivity_tensor": [[7.4, 0.61, 1.2], [0.61, 8.96, 4.49], [1.2, 4.49, 11.1]], "electronic_permittivity_tensor": [[2.9, 0.44, 0.5], [0.44, 4.4, 1.76], [0.5, 1.76, 4.69]], "born_charges_e": [{"site": "Ag", "mean": 2.69, "tensor": [[2.58, 0, -0.09], [-0.05, 2.98, -0.03], [-0.01, 0.28, 2.51]]}, {"site": "Ca", "mean": 3.04, "tensor": [[2.44, -0.46, 0.07], [0.26, 3.15, 0.28], [0.15, 0.49, 3.53]]}, {"site": "F1", "mean": -0.65, "tensor": [[-0.88, 0.15, 0.57], [0.04, -0.34, -0.07], [0.43, -0.16, -0.74]]}, {"site": "F2", "mean": -0.91, "tensor": [[-0.49, 0.26, -0.21], [0.2, -1.43, 0.83], [-0.09, 0.64, -0.81]]}, {"site": "F3", "mean": -1.31, "tensor": [[-1.14, -0.18, -0.34], [-0.35, -1.3, -0.88], [-0.41, -0.87, -1.47]]}], "infrared_active_frequencies_cm-1": [124, 152, 180, 207, 214, 241, 265, 278, 314, 361, 577, 605], "permittivity_that_each_adds": [1.07, 0.32, 1.18, 0.48, 0.56, 0.08, 0.12, 0.25, 0.13, 0.67, 0.21, 0.09], "other_optical_frequencies_cm-1": [90, 116, 189, 209, 236, 271, 374, 441, 536], "highest_polar_longitudinal_frequency_cm-1": 648}, "ground_state": {"method": "r²SCAN", "program": "dft", "energy_above_hull_meV_per_atom": 37, "magnetic_order": "antiferromagnetic"}, "notes_on_the_results": {"notes": ["Of the 5.16 that the ions add to the mean permittivity, 1.18 comes from the vibration at 180 cm⁻¹ (kinetic energy 52% Ca and 46% F), 1.07 from that at 124 cm⁻¹ (75% Ca, 13% Ag and 12% F) and 0.67 from that at 361 cm⁻¹ (74% F and 25% Ag). The polar vibrations' mean frequency, weighted by what each adds and taken over inverse squares, is 181 cm⁻¹.", "The lowest optical vibration's kinetic energy is 100% F, and the highest one's 74% F and 26% Ag.", "Where the gap without exact exchange is narrow or closed, as it is here, HSE06's electronic permittivity can be far off.", "The structure's symmetry forbids piezoelectricity.", "For comparison, the crystal was relaxed again and calculated wholly in PBEsol, with a U of 5 eV on Ag. Its volume there is 1.5% larger. Its gap on the k-mesh is then 0.42 eV. That gives a mean electronic permittivity of 53.44 and a static one of 73.9, with the lowest vibration at 85 cm⁻¹. That relaxation, and any run in PBEsol with phonons or Berry phases, count in this record's times, but not in its values.", "The remaining notes are on the crystal's structure and ground state.", "The crystal's relaxation moved far from the starting structure.", "Without a U, the gap in r²SCAN of a compound with moments on an open d shell can be several times too narrow."]}, "run_times": {"this_property": ["r²SCAN finite-difference Γ-point phonons with their ground state (16 atoms, 120 k-points, spin-polarised): 5.4 min on 16 vCPUs (Intel Xeon).", "r²SCAN single point with Berry-phase polarisation, 25 runs (16 atoms, 252 k-points, spin-polarised): 13 to 55 s each on 16 vCPUs, summing to 13 min.", "HSE06 single point (16 atoms, 36 k-points, spin-polarised): 20 s on 16 vCPUs (AMD EPYC).", "HSE06 DFPT permittivity and Born charges with their ground state (16 atoms, 36 k-points, further k-points of its own for the field's response, spin-polarised): 4.5 min on 32 vCPUs (Intel Xeon).", "PBEsol+U single point, 2 runs (16 atoms, 48 k-points, spin-polarised): 15 s each on 4 vCPUs (AMD EPYC).", "PBEsol+U single point, 2 runs (16 atoms, spin-polarised): 13 s (180 k-points) and 19 s (288 k-points) on 16 vCPUs (AMD EPYC).", "PBEsol+U search for the lowest filling of the orbitals (16 atoms, 12 k-points, spin-polarised, light settings): 8 s on 4 vCPUs (AMD EPYC).", "PBEsol+U relaxation (16 atoms, 96 k-points, spin-polarised, 9 steps): 23 s on 16 vCPUs (AMD EPYC).", "PBEsol+U single point with band energies, 3 runs (16 atoms, 180 k-points, spin-polarised): from 16 s (bands at 30 k-points) to 29 s (bands at 331 k-points) on 16 vCPUs (AMD EPYC), summing to 69 s.", "PBEsol+U DFPT Γ-point phonons, permittivity and Born charges with their ground state (16 atoms, 180 k-points, spin-polarised): 82 min on 32 vCPUs (Intel Xeon).", "Together these used 51 vCPU-hours."]}}